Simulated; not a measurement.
{"formula": "Sr3Cu6Ga5", "space_group": "Immm", "property": "relaxed structure and formation energy", "method": {"name": "r²SCAN", "program": "dft", "known_error": "On alloys and other crystals with few anions or none in our tests, it missed measured formation enthalpies by 0.05 eV per atom and volumes by 1.5% on average. Its competing phases and elements may have used any of our builds. Put on one zero, their energies agreed within 0.13 meV per atom in nine of ten, but about one magnetic run in fifty ended in another state."}, "notes": ["A learned potential took the relaxation's first steps, and DFT finished it. No distortion of lower symmetry was looked for, except any that an order of spins or orbitals brings, so the crystal may be unstable against one.", "The hull is built from a list of measured and predicted phases of these elements, in the same method. Most of those were relaxed by a learned potential and then loosely by DFT, which in a few left the potential's cell as it was.", "In our tests the cohesive energies of 22 transition metals missed by 0.4 eV per atom on average, and a compound carries its elements' errors in proportion.", "The states at the Fermi level are averaged over about 0.1 eV.", "A label such as Sr1 counts that element's sites, in the structure's order.", "The formation energy is relative to fcc Sr (ferromagnetic in r²SCAN, unlike the real metal; the moments lower that metal by about 8 meV per Sr atom), fcc Cu and α-Ga.", "Our list of phases has no other structure of this formula, so none was compared."], "structure": {"cell": {"a": 4.216, "b": 10.261, "c": 12.319}, "sites": [["Sr", "2a", 0, 0, 0], ["Sr", "4i", 0, 0, 0.2964], ["Cu", "4h", 0, 0.195, 0.5], ["Cu", "8l", 0, 0.2918, 0.1104], ["Ga", "2d", 0.5, 0, 0.5], ["Ga", "8l", 0, 0.3106, 0.3228]], "relaxed_in": "r²SCAN", "before_relaxation": {"source": "a calculated one from the Alexandria database", "space_group": "Immm", "cell": {"a": 4.267, "b": 10.317, "c": 12.462}, "sites": [["Sr", "2a", 0, 0, 0], ["Sr", "4i", 0, 0, 0.2993], ["Cu", "4h", 0, 0.1986, 0.5], ["Cu", "8l", 0, 0.2901, 0.1108], ["Ga", "2d", 0.5, 0, 0.5], ["Ga", "8l", 0, 0.3168, 0.3226]]}}, "values": {"formation_energy_eV_per_atom": -0.268, "energy_above_hull_meV_per_atom": 70, "cohesive_energy_eV_per_atom": 3.34, "band_gap_eV": 0.0, "states_at_fermi_level_per_eV_per_atom": 0.4, "unenhanced_sommerfeld_coefficient_mJ_per_K2_per_mol_of_atoms": 0.95, "density_g_per_cm3": 6.19, "volume_Å3_per_atom": 19.03, "magnetic_order": "none", "dimensions_of_bonding": 3, "is_polar": false, "nearest_neighbours_Å": {"Cu–Ga": 2.48, "Sr–Ga": 3.2, "Sr–Cu": 3.21}, "neighbours": {"Sr1": "8 Cu (4 at 3.29 and 4 at 3.77 Å), 8 Ga at 3.60 Å and 4 Sr (2 at 3.65 and 2 at 4.22 Å)", "Sr2": "8 Ga (2 at 3.20, 4 at 3.22 and 2 at 3.28 Å), 6 Cu at 3.21 Å and 1 Sr at 3.65 Å", "Cu1": "4 Ga (2 at 2.48 and 2 at 2.91 Å), 4 Cu at 2.51 Å and 4 Sr (2 at 3.21 and 2 at 3.77 Å)", "Cu2": "4 Ga (2 at 2.49, 1 at 2.53 and 1 at 2.62 Å), 3 Cu (2 at 2.51 and 1 at 2.72 Å) and 3 Sr (2 at 3.21 and 1 at 3.29 Å)", "Ga1": "8 Cu (4 at 2.53 and 4 at 2.91 Å) and 4 Sr at 3.28 Å", "Ga2": "4 Cu (1 at 2.48, 2 at 2.49 and 1 at 2.62 Å), 2 Ga at 3.03 Å and 5 Sr (1 at 3.20, 2 at 3.22 and 2 at 3.60 Å)"}, "lowest_mixture_of_other_formulas": [{"formula": "SrGa2", "space_group": "P6/mmm", "share_of_atoms": 0.524, "formation_energy_eV_per_atom": -0.602, "structure_is_from": "the Materials Project"}, {"formula": "SrCu13", "space_group": "Fm-3c", "share_of_atoms": 0.444, "formation_energy_eV_per_atom": -0.031, "structure_is_by_analogy": true}, {"formula": "SrCu2Ga", "space_group": "R-3m", "share_of_atoms": 0.032, "formation_energy_eV_per_atom": -0.279, "structure_is_from": "the Materials Project"}], "energy_above_that_mixture_meV_per_atom": 70}, "notes_on_the_results": {"notes": ["No lower state came from starting with parallel spins."]}, "run_times": {"relaxation_and_ground_state": ["The learned potential PET-MAD, first guess at the structure, which DFT may not use (14 atoms): 11 s on 4 vCPUs (AMD EPYC).", "r²SCAN single point, 2 runs (14 atoms): 20 s (135 k-points, light settings) and 25 s (40 k-points, spin-polarised) on 4 vCPUs (Intel Xeon).", "r²SCAN single point, 3 runs (14 atoms): from 8 s to 12 s (both of those: 135 k-points, spin-polarised, light settings) on 16 vCPUs, summing to 30 s.", "r²SCAN relaxation, 2 runs (14 atoms): 15 s (324 k-points, 4 steps) and 22 s (135 k-points, 6 steps) on 16 vCPUs.", "r²SCAN single point with band energies (14 atoms, 160 k-points, bands at 135 k-points): 16 s on 16 vCPUs (AMD EPYC).", "Together these used 26 vCPU-minutes."]}}